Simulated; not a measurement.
{"step": "BHOC(CH3)(CHC(CH3)(O))* → acac* + BH*", "abbreviations": {"acac": "acetylacetonate, C5H7O2"}, "face": "Rh(100)", "about": "Part of a network of reactions for the thermal atomic layer deposition of Rh on itself. The slab was cut from the crystal at rev-vdW-DF2's lattice (a = 3.811 Å), and is 7.6 Å thick, with its lowest 60% of atoms held. In rev-vdW-DF2 its surface energy is 14% above that of the lowest face that was tried, (111). In rev-vdW-DF2's tests of this slab with Cl, CO and an adatom, a finer k-mesh than the energies' moved an energy of adsorption by up to 0.01 eV (0.6%), a wider cell (where the site was the same) by 0.007 eV (0.4%), and more held layers by 0.02 eV (1.1%), where the percentages are of those energies' mean size.", "method": "Plane-wave PAW DFT in our DFT code. rev-vdW-DF2 made the structures and vibrations, from starts that learned potentials proposed, and r²SCAN+rVV10, optB88-vdW and RPBE are single points on those structures. optB88-vdW is close kin to rev-vdW-DF2, so their agreement shows little, and RPBE has no dispersion, so it binds large fragments too weakly. A star marks what is adsorbed. Each fragment is alone in its cell on a clean face, where a film that grows is crowded and rough. Energies are electronic, with no zero-point energy unless they say so. The slab is Rh80, with its lowest 48 atoms held, in a cell of 1.16 nm² by 25 Å, with a dipole correction. Its k-mesh is 2×2 shifted for structures and 3×3 for energies, which are extrapolated from a Gaussian smearing of 0.2 eV. Each energy had a search for lower electronic states. rev-vdW-DF2's also tested for a magnet, and the other methods have spin only where it found one. Wavenumbers are with the slab held still, so by the reduced mass the stretch of a bond to one of its atoms is too low, by up to about half where that atom is much the lighter. Reactants and products are each at their lowest found, and apart, from runs that aren't among those timed here. Atoms count as bonded within 1.22 times the sum of their covalent radii plus 0.1 Å, and hollows of different stacking aren't told apart.", "search": "The learned potential PET-MAD began 18 scans and 40 guesses with the bonds half made, and refined the lowest, which it also tried at 24 other places. Another learned potential climbed from 32 copies of the lowest tops. A second search began from a low pose of BHOC(CH3)(CHC(CH3)(O))* that DFT had relaxed. DFT tried 3 of the lowest paths, and a lower one may exist. Moves between sites and conformers are taken to be faster than the step. One calculator jumped between all these structures, which is the likely cause of any warning on its trajectory's energy.", "known_errors": ["Against 15 barriers of small molecules on Ru, Rh, Ir and NiAl, derived from measurements (three are those of functionals that match molecular beams, one of them RPBE), the mean absolute error was 0.41 eV (46% of the mean size) in rev-vdW-DF2, 0.50 (55%) in r²SCAN+rVV10, 0.35 (39%) in optB88-vdW and 0.16 (18%) in RPBE. On average rev-vdW-DF2 put the 7 from the gas 0.56 eV (77%) too low, the 5 splittings on the surface 0.29 eV (31%) too low and the 3 recombinations 0.28 eV (22%) too high. In rev-vdW-DF2, 29 differences between them of over 0.2 eV (0.87 on average) were 58% off, and 86% had the right sign. So rev-vdW-DF2 missed our pass mark (0.2 eV and 25%, with differences under 50% off and 85% right in sign). RPBE met it. Trends between faces are barely tested. No measured case had a halogen, a precursor or a large ligand, or was on Mo or a silicide.", "A random 162 steps were searched again on PET-MAD alone, about three times as hard and from another seed. In rev-vdW-DF2 its top was over 0.1 eV lower (about 14% of a typical barrier) in 24, and that much higher in 11. Only 10 of the lower ones were converged saddles that lead to the products, and those were at most 0.5 eV lower.", "As a test of the program alone, VASP made r²SCAN+rVV10 single points on the same structures for 1099 steps of smaller fragments without spin. Its barriers differed from our DFT code's by a mean 0.004 eV (0.6% of their mean size), and by at most 0.03."], "outcome": "The top is a saddle that was converged on DFT's forces, with a negative curvature along its mode. DFT relaxations from its two sides gave the structures before and after it. Those could stop at 0.05 eV/Å, so either may be a shelf and no true minimum.", "top_above_the_reactants_eV": {"optB88-vdW": 0.87, "RPBE": 0.75}, "reaction_energy_eV": {"rev-vdW-DF2": -0.28, "r²SCAN+rVV10": -0.38, "optB88-vdW": -0.27, "RPBE": -0.39, "range": "0.12 eV, 36% of their mean size (0.11 eV without RPBE)", "signs": "agree"}, "rates": {"about": "By transition-state theory, at kT/h over the highest in free energy of the top and the two sides, with no tunnelling, diffusion or count of equivalent paths. Where two fragments meet, a constant is per site, and is to be multiplied by both coverages. The adsorbate's atoms vibrate harmonically on a rigid slab, with imaginary modes and those under 50 cm⁻¹ raised to that, which understates the entropy of what is loosely bound.", "°C": [200, 300, 400], "forward": {"rev-vdW-DF2_zero_point_change_to_the_top_eV": -0.03, "rev-vdW-DF2_prefactor_over_the_top_at_300_°C_per_s": "5.4e+13", "log10_rate_constant_per_s": {"rev-vdW-DF2": [4.3, 6.0, 7.2], "r²SCAN+rVV10": [4.3, 6.0, 7.2], "optB88-vdW": [4.7, 6.3, 7.5], "RPBE": [6.0, 7.4, 8.4], "range": [1.7, 1.4, 1.2], "range_without_RPBE": [0.4, 0.3, 0.3]}}, "backward": {"rev-vdW-DF2_zero_point_change_to_the_top_eV": -0.03, "rev-vdW-DF2_prefactor_over_the_top_at_300_°C_per_s": "1.1e+13", "log10_rate_constant_per_s": {"rev-vdW-DF2": [0.7, 2.8, 4.4], "r²SCAN+rVV10": [-0.4, 2.0, 3.6], "optB88-vdW": [1.1, 3.2, 4.7], "RPBE": [1.2, 3.3, 4.7], "range": [1.6, 1.3, 1.1], "range_without_RPBE": [1.5, 1.2, 1.1]}}}, "in_rev-vdW-DF2": {"apart": {"BHOC(CH3)(CHC(CH3)(O))*": "B to 4 Rh; H to 2 Rh; C to 1 Rh (×3); O to 2 Rh", "BH*": "B to 5 Rh; H to 1 Rh", "acac*": "C to 1 Rh (×2); O to 1 Rh (×2); C to 2 Rh"}, "along_the_path": {"before": {"eV_against_the_top_on_the_structures_mesh": -0.62, "parting_B1–O3_Å": 1.41, "bonded": "B to 4 Rh; H to 2 Rh; C to 1 Rh; O to 2 Rh"}, "top": {"eV_against_the_top_on_the_structures_mesh": 0.0, "parting_B1–O3_Å": 2.03, "bonded": "B to 4 Rh; H to 2 Rh; C to 1 Rh (×2); O to 2 Rh"}, "after": {"eV_against_the_top_on_the_structures_mesh": -1.29, "parting_B1–O3_Å": 3.1, "bonded": "B to 5 Rh; H to 2 Rh; O to 1 Rh (×2); C to 1 Rh (×2); C to 2 Rh"}}, "at_the_top": {"bonds_to_the_slab_Å": {"B1–Rh(s)": [2.04, 2.07, 2.14, 2.17], "H2–Rh(s)": [1.9, 1.92], "C9–Rh(s)": [2.19], "C11–Rh(s)": [2.24], "O16–Rh(s)": [2.12, 2.21]}, "own_bonds_Å": {"B1–H2": 1.4, "O3–C4": 1.27, "C4–C5": 1.51, "C4–C9": 1.47, "C9–C11": 1.45, "C11–C12": 1.51, "C11–O16": 1.35}, "bader_charge_e": -0.35, "bader_charges_e": {"B1": 0.53, "O3": -1.1, "C4": 0.83, "C5": 0.0, "C9": -0.12, "C11": 0.53, "C12": 0.0, "O16": -1.0}, "work_function_eV": {"clean": 5.37, "with_it": 4.61}, "d_band_centre_of_the_bonded_atoms_when_clean_eV": -1.69, "largest_move_of_a_slab_atom_Å": 0.22, "wavenumbers_cm-1": "262i 61 95 100 130 137 170 178 219 230 255 291 382 391 460 473 496 514 537 579 612 725 797 845 876 952 975 978 988 1125 1158 1238 1333 1349 1358 1368 1404 1417 1420 1454 1460 2728 2921 2930 2995 3029 3039 3042", "structure_Å": "B1 0.00 0.00 0.87; H2 -1.30 0.01 1.40; O3 1.15 -0.17 2.53; C4 2.41 -0.16 2.64; C5 3.04 -1.31 3.39; H6 2.47 -2.23 3.20; H7 4.09 -1.47 3.11; H8 3.00 -1.10 4.47; C9 3.33 0.93 2.27; H10 4.30 0.82 2.76; C11 2.97 2.31 2.00; C12 3.73 3.41 2.72; H13 4.76 3.12 2.93; H14 3.20 3.64 3.66; H15 3.73 4.37 2.15; O16 1.70 2.63 1.66; Rh(s) -1.45 -1.38 0.11; Rh(s) -1.47 1.39 0.09; Rh(s) 1.30 -1.38 0.04; Rh(s) 1.23 1.39 0.02; Rh(s) 3.93 1.37 0.21; Rh(s) 1.28 4.09 0.07"}}, "notes": ["Past the top further bonds part, to give acac* + B* + H*, so the path doesn't end at the equation's products, and any backward rate follows only from detailed balance."], "run_times": ["a search for a fragment's poses with the learned potential PET-MAD (96 atoms): 841 s on 16 vCPUs (Intel Xeon).", "a search for a step's saddles with the learned potential PET-MAD, 2 runs (96 atoms): 1,825 to 4,505 s each on 16 vCPUs (AMD EPYC, Intel Xeon).", "rev-vdW-DF2 search for a saddle and its ends in our DFT code, with the learned potential PET-MAD choosing the steps, 4 runs (96 atoms): 1,459 to 12,043 s each on 16 vCPUs (Intel Xeon).", "rev-vdW-DF2 relaxation of a slab in our DFT code (80 atoms): 67 s on 16 vCPUs (Intel Xeon).", "rev-vdW-DF2 single point on a slab in our DFT code, with a search for lower electronic states, 3 runs (80 to 96 atoms): 36 to 509 s each on 16 vCPUs (AMD EPYC).", "r²SCAN+rVV10 single point on a slab in our DFT code, with a search for lower electronic states, 2 runs (80 to 96 atoms): 157 to 463 s each on 16 vCPUs (AMD EPYC, Intel Xeon).", "optB88-vdW single point on a slab in our DFT code, with a search for lower electronic states, 2 runs (80 to 96 atoms): 96 to 129 s each on 16 vCPUs (Intel Xeon).", "RPBE single point on a slab in our DFT code, with a search for lower electronic states, 2 runs (80 to 96 atoms): 114 to 153 s each on 16 vCPUs (Intel Xeon).", "searches for saddles and their ends with a learned potential, and not DFT (96 atoms): 27 s on one shared H100.", "rev-vdW-DF2 force constants of an adsorbate by finite differences in our DFT code, 3 runs (96 atoms): 721 to 1,274 s each on 16 vCPUs (AMD EPYC, Intel Xeon)."]}